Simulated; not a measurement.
{"formula": "Rb2LiAsO4", "space_group": "Cmc2_1", "property": "lattice thermal conductivity", "of": {"temperature_K": 600}, "method": {"name": "the phonons' Boltzmann equation with three-phonon, four-phonon and isotope scattering, and wave-like tunnelling between branches, on forces from r²SCAN", "program": "The DFT code, phono3py 4.13 and FourPhonon 1.3, with our own scripts for the force constants", "known_error": "In our tests near 300 K, some in PBEsol, crystals that were too anharmonic for this method or had imaginary modes came out at 0.3 to 4 times the measured value."}, "notes": ["An element's sites are numbered in the order in which the structure lists them.", "Wavevectors q are in the reciprocal axes of the conventional cell. After ≡ comes the shortest equivalent one.", "The remaining notes are on the crystal's structure and ground state.", "The gap in r²SCAN is typically 20 to 30% too narrow, by our tests."], "caution": "Some of these results are doubtful; see the notes after them.", "values": {"conductivity_W_per_m_K": null}, "structure": {"cell": {"a": 5.803, "b": 11.713, "c": 7.876}, "sites": [["Rb", "4a", 0, 0.0583, 0], ["Rb", "4a", 0, 0.3962, 0.1483], ["Li", "4a", 0, 0.2039, 0.4192], ["As", "4a", 0, 0.3103, 0.7055], ["O", "4a", 0, 0.1666, 0.6732], ["O", "4a", 0, 0.3665, 0.5062], ["O", "8b", 0.2373, 0.355, 0.8107]], "relaxed_in": "r²SCAN", "starting_structure": "a measured one from the Crystallography Open Database"}, "ground_state": {"method": "r²SCAN", "program": "dft", "energy_above_hull_meV_per_atom": 0, "magnetic_order": "none"}, "notes_on_the_results": {"notes": ["The conductivity isn't settled, since at 600 K the calculated widths of its phonons are on average 13.6% of their frequencies, and we trust this perturbation theory only up to 8%. Without four-phonon scattering, whose calculated rates are unsure once they are so high, the mean width would be 6.2%. The fitted force constants give no imaginary phonon.", "The solution itself came to 0.69 W/(m K), as a mean over directions. That and the figures below may be far off, and count as no values. In our tests, crystals that were too anharmonic mostly came out at 0.4 to 0.9 times their measured conductivities, but CuI at 4 times. The force constants were fitted to the forces in 86 randomly displaced supercells, with Born charges found by perturbation theory with r²SCAN.", "By direction, the solution came to 0.83 W/(m K) along a, 0.52 along b and 0.72 along c.", "The heat capacity is 2.30 MJ/(m³ K). In displacements as large as classical thermal motion's, the cubic forces are 26% of the harmonic ones. The strongest bonds set that figure, which says little of a loosely held atom. Over all the modes, most of which carry little heat, the phonons' widths are on average 13.6% of their frequencies, and would be 6.2% without four-phonon scattering. Four-phonon collisions make 36% of the scattering of those that carry the heat.", "Half of the heat is carried by phonons below 42 cm⁻¹, and nine tenths below 170, in a spectrum that reaches 875 and whose widest gap runs from 540 to 780. Half is carried by free paths of over 2.2 nm, in modes that hold 1.4% of the heat capacity. Half is carried by phonons that are faster than 1.8 km/s, and half by those that live longer than 1.2 ps. These medians follow whichever modes still carry the heat, so more scattering can raise them.", "By frequency, in steps of 50 cm⁻¹ from zero, the shares of the heat are 61, 21, 6, 3, 0, 0, 1 and 3%, with 5% above 400. By branch, counted from the lowest at each wavevector, the first 6 carry 20, 25, 22, 3, 2 and 1%, and the other 42 together 27%.", "These are the 8 modes with the largest shares of the heat on this mesh of 450 wavevectors, each with its number of equivalent wavevectors, its frequency, speed and lifetime, and their joint share: branch 3 at q = (0, 1/5, 0), ×2, 21 cm⁻¹, 3.7 km/s, 7.9 ps, 3.6%; branch 3 at q = (1/9, 0, 0), ×2, 30 cm⁻¹, 4.3 km/s, 3.4 ps, 2.5%; branch 3 at q = (1/9, 1/5, 0), ×4, 32 cm⁻¹, 3.8 km/s, 2.5 ps, 2.5%; branch 2 at q = (1/9, 1/5, 0), ×4, 20 cm⁻¹, 2.5 km/s, 5.5 ps, 2.3%; branch 3 at q = (0, 1/5, 1/5), ×4, 40 cm⁻¹, 3.7 km/s, 1.8 ps, 2.0%; branch 3 at q = (0, 0, 1/5), ×2, 36 cm⁻¹, 4.1 km/s, 2.0 ps, 1.9%; branch 3 at q = (1/9, 1/5, 1/5), ×8, 43 cm⁻¹, 3.2 km/s, 1.3 ps, 1.8%; branch 2 at q = (1/9, 1/5, 1/5), ×8, 29 cm⁻¹, 2.5 km/s, 2.0 ps, 1.8%. The modes nearest Γ also stand for the longer waves that the mesh misses, so their shares, and those of the lowest frequencies, depend on the mesh. The four-phonon rates are sampled at random, so the lifetime and share of a mode that is scattered mostly that way can be far off.", "It would be 33% higher without four-phonon scattering, the same with one isotope of each element, and the same by relaxation times, which treat every collision as resisting the flow. Tunnelling between modes gives 58% of it, or 0.40 W/(m K), which is left out of the shares of the heat above. Our own correction for the longest sound waves, which phono3py's mesh samples poorly, gives 5% of the conductivity. In grains of 100 nm, whose walls scatter every phonon, it is 0.67 W/(m K), or 97% as much. That includes 0.40 W/(m K) of tunnelling, which was calculated again with the walls' scattering added to the modes' widths. Of the heat in those grains, tunnelling aside, half is carried below 43 cm⁻¹ and nine tenths below 185, and the lowest three branches carry 66%. With tunnelling, the conductivity within such a grain is 0.81 W/(m K) along a, 0.50 along b and 0.71 along c. Tunnelling isn't calculated again for the mean values without four-phonon scattering and with one isotope of each element, but is held at 0.40 W/(m K).", "By the fitted force constants, the lowest optical mode at Γ is 51 cm⁻¹, moving the atoms mostly along a, with 76% of its kinetic energy on Rb (54% on Rb2 and 22% on Rb1) and 22% on O (13% on O3); and the lowest mode of the waves that double the cell, at the zone-boundary point q = (1, 0, 0) ≡ (0, 1, 0), is 29 cm⁻¹, moving the atoms mostly along c, with 53% of its kinetic energy on Rb (33% on Rb2 and 21% on Rb1), 24% on As and 20% on O (11% on O3). Under 40 cm⁻¹ the fit can be off by tens of cm⁻¹, and can hide a weak instability. A mode can be low because its atoms are heavy, so these shares needn't show which atom is held most loosely.", "At 600 K its phonons are strongly damped. Heat then also shifts their frequencies, which is left out, and can change the value by a third or more.", "A separate calculation of its harmonic spectrum, by frozen waves, found no imaginary mode at its own wavevectors."]}, "run_times": {"this_property": ["Drawing of randomly displaced supercells: 2 s on 4 vCPUs (AMD EPYC).", "r²SCAN single point, 68 runs: from 7 s (48 atoms, 2×2×2 k-mesh) to 22 s (80 atoms, 2×2×2 k-mesh) on 16 vCPUs (AMD EPYC), summing to 12 min.", "r²SCAN single point, 22 runs: from 16 s (48 atoms, 4 k-points) to 25 s (80 atoms, 2 k-points) on 4 vCPUs (AMD EPYC), summing to 7.8 min.", "r²SCAN DFPT permittivity and Born charges with their ground state (16 atoms, 45 k-points, further k-points of its own for the field's response): 13 s on 16 vCPUs (AMD EPYC).", "phono3py and FourPhonon, phonon Boltzmann transport with three-phonon scattering and randomly sampled four-phonon processes, after a fit of force constants to given forces (16 atoms, 450 three-phonon q-points): 3.4 min on 16 vCPUs (AMD EPYC).", "Together these used 4.7 vCPU-hours."]}}